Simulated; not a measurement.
{"material": "amorphous Al₆₅B₂₄Ge₁₁ oxide", "family": "silicate glasses and oxynitrides", "design": {"base": "Al", "second": "Ge", "second_percent": 11, "third": "B", "third_percent": 24, "fourth": null, "fourth_percent": 0, "nitrogen": 0}, "nominal_atomic_percent": {"Al": 25.44, "B": 9.39, "Ge": 4.31, "O": 60.86}, "method": "One cell of this glass, which learned potentials quenched from the melt and DFT then relaxed. One cell's values scatter about the glass's. Springs kept the hot anions from pairing. So fast a quench leaves more disorder than a real glass has, and the composition may really crystallise or unmix. VASP then calculated the cells in r²SCAN+rVV10 at one k-point, without spin. A cell counts as relaxed if no force is over 0.15 eV/Å. A learned potential proposes how the ions follow a strain or a field, and directions in which it slides are pinned. That can leave one cell's modulus a fifth too high. The moduli are Voigt's averages, an upper bound. Neighbours are counted within 1.32 times the cation's usual distance to its three nearest anions, and their means are over the cations. The mean bond length averages each kind of bond's median. The formation energy is from the elements' crystals and molecules, whose runs had their own cutoff and k-meshes, with no correction. The electrons' responses are plain r²SCAN's. The spectrum is of independent electrons on a finer mesh, with the empty bands raised by HSE06's shift. Tauc's line is fitted where α is 30,000 to 200,000 per cm, and no gap is given where it ends well below the cells' lowest transitions. The index is at 633 nm, from ε∞ in a finite field, with that spectrum's dispersion.", "check_against_measurements": {"summary": "Against measurements on dense films and bulk glasses of oxides and oxynitrides, this method's mean error, and its root-mean-square error in a change, were: density 1% low and 5% (45 cases); Young's modulus 18% low and 21% (29 cases); index 1% high and 3% (34 cases); dielectric constant κ 3% low and 37% (76 cases); Tauc gap 13% low and 23% (31 cases, and 1 with no value). Over amorphous materials of all sorts, they were 1% high and 2% for 50 bond lengths, and 1% high and 13% for 53 coordination numbers. No formation energy or thermal conductivity was compared.", "properties": {"density": {"bar": "met", "least_change_taken_as_resolved": "12%"}, "Young's modulus": {"bar": "missed, with an error in a change of 21% (23% among films), against a bar of 11% and 64% for predicting no change", "least_change_taken_as_resolved": "26%"}, "refractive index": {"bar": "missed, with an error in a change of 4.1% among films, against a bar of 3.5% and 19% for predicting no change", "least_change_taken_as_resolved": "7%"}, "dielectric constant κ": {"bar": "missed, with an error in a change of 37% (45% among films), against a bar of 15% and 90% for predicting no change", "least_change_taken_as_resolved": "57%"}, "Tauc gap": {"bar": "missed, with an error in a change of 23%, against a bar of 9% and 39% for predicting no change", "least_change_taken_as_resolved": "26%"}, "mean bond length": {"bar": "missed, with an error in a change of 2.7% among films, against a bar of 2% and 22% for predicting no change", "least_change_taken_as_resolved": "4%"}, "mean coordination number": {"bar": "missed, with an error in a change of 13% (15% among films), against a bar of 10% and 69% for predicting no change", "least_change_taken_as_resolved": "17%"}}}, "atoms_in_the_cell": {"Al": 25, "B": 9, "Ge": 4, "O": 59}, "density_g_per_cm3": 3.036, "youngs_modulus_gpa": 129.075, "mean_coordination": 4.184, "mean_bond_length_angstrom": 1.726, "formation_energy_ev_per_atom": -2.879, "bulk_modulus_gpa": 99.229, "shear_modulus_gpa": 50.294, "failures": [], "structure_from_the_learned_potential": {"cubic_cell_side_angstrom": 10.35, "positions_angstrom": {"Al": [[7.024, 0.21, 4.843], [4.193, 1.779, 4.659], [0.019, 2.3, 4.754], [6.529, 7.396, 4.999], [6.061, 0.532, 1.88], [0.809, 8.465, 7.857], [1.896, 6.877, 5.323], [2.703, 5.662, 7.693], [6.357, 1.779, 7.154], [9.462, 5.076, 9.351], [2.58, 0.854, 10.087], [7.183, 3.371, 0.633], [6.921, 7.226, 9.319], [0.853, 4.916, 3.171], [8.13, 5.754, 6.773], [9.32, 8.318, 5.483], [1.646, 4.736, 0.227], [2.15, 1.099, 6.657], [1.317, 2.082, 2.063], [8.015, 8.39, 2.759], [5.248, 8.441, 1.023], [8.437, 2.25, 2.775], [4.389, 5.505, 9.94], [9.383, 0.53, 7.139], [8.005, 5.248, 3.389]], "B": [[3.182, 9.45, 8.17], [2.145, 3.849, 5.527], [4.823, 2.948, 0.652], [3.363, 0.872, 2.559], [5.495, 6.17, 7.24], [4.524, 3.978, 2.948], [3.925, 2.301, 8.608], [6.312, 10.058, 9.355], [7.896, 3.507, 5.592]], "Ge": [[9.843, 7.545, 0.255], [4.153, 9.172, 5.712], [3.507, 6.448, 2.459], [9.763, 2.304, 9.985]], "O": [[5.431, 6.397, 5.932], [7.834, 4.85, 5.193], [4.857, 2.692, 7.776], [9.631, 5.43, 2.998], [7.866, 0.629, 6.345], [1.37, 3.876, 1.827], [5.817, 9.048, 5.048], [8.643, 2.727, 4.716], [8.605, 2.006, 0.979], [5.486, 4.153, 0.059], [9.39, 8.254, 1.733], [0.273, 8.572, 9.493], [2.761, 4.747, 9.16], [0.413, 1.307, 6.129], [2.913, 0.424, 1.404], [3.082, 9.595, 9.483], [4.017, 8.056, 2.192], [0.969, 1.538, 0.391], [6.578, 9.083, 2.068], [5.975, 2.104, 0.986], [7.402, 3.218, 6.78], [2.72, 2.69, 5.876], [6.393, 0.814, 8.628], [7.007, 8.908, 9.076], [4.417, 6.033, 8.067], [10.21, 1.863, 3.069], [2.004, 9.734, 7.409], [3.073, 5.829, 0.855], [9.579, 1.245, 8.662], [7.247, 1.008, 3.187], [8.364, 9.239, 4.286], [5.69, 1.299, 5.531], [9.835, 9.174, 6.935], [5.483, 6.98, 10.345], [9.532, 5.463, 7.661], [4.794, 5.357, 2.917], [4.633, 3.378, 4.124], [2.115, 6.114, 3.521], [7.242, 6.868, 3.433], [3.903, 2.28, 10.034], [4.306, 9.065, 7.481], [5.503, 10.033, 0.203], [2.515, 1.642, 3.345], [6.724, 6.094, 7.919], [0.297, 7.378, 5.026], [1.025, 3.804, 4.659], [7.541, 3.848, 2.392], [7.97, 7.33, 6.021], [3.255, 7.912, 5.007], [4.079, 3.309, 1.816], [0.372, 6.008, 0.133], [0.387, 3.76, 9.621], [8.278, 3.815, 9.706], [8.428, 6.62, 9.954], [2.709, 1.63, 8.298], [1.783, 7.092, 7.314], [2.452, 5.1, 6.011], [3.318, 0.358, 5.464], [4.631, 0.695, 3.048]]}}, "structure_relaxed_by_dft": {"cubic_cell_side_angstrom": 10.315, "positions_angstrom": {"Al": [[6.966, 0.215, 4.823], [4.12, 1.827, 4.716], [0.059, 2.241, 4.704], [6.5, 7.36, 4.958], [6.056, 0.525, 1.858], [0.784, 8.418, 7.824], [1.868, 6.825, 5.281], [2.696, 5.641, 7.661], [6.34, 1.795, 7.119], [9.441, 5.08, 9.314], [2.529, 0.888, 10.03], [7.16, 3.371, 0.637], [6.914, 7.203, 9.285], [0.884, 4.824, 3.107], [8.098, 5.724, 6.737], [9.273, 8.281, 5.458], [1.648, 4.677, 0.205], [2.124, 1.075, 6.664], [1.359, 1.947, 2.007], [8.018, 8.377, 2.75], [5.244, 8.406, 1.017], [8.423, 2.23, 2.764], [4.38, 5.489, 9.898], [9.325, 0.523, 7.094], [8.012, 5.234, 3.344]], "B": [[3.167, 9.407, 8.2], [2.135, 3.826, 5.513], [4.816, 2.95, 0.674], [3.351, 0.916, 2.621], [5.48, 6.145, 7.212], [4.54, 3.994, 2.984], [3.919, 2.329, 8.59], [6.267, 10.036, 9.312], [7.908, 3.496, 5.543]], "Ge": [[9.848, 7.516, 0.287], [4.126, 9.113, 5.714], [3.501, 6.432, 2.44], [9.696, 2.319, 9.916]], "O": [[5.421, 6.357, 5.9], [7.866, 4.843, 5.139], [4.851, 2.732, 7.759], [9.635, 5.357, 2.908], [7.808, 0.642, 6.314], [1.409, 3.77, 1.779], [5.783, 9.009, 5.021], [8.653, 2.7, 4.673], [8.563, 2.016, 0.971], [5.479, 4.152, 0.07], [9.422, 8.244, 1.767], [0.291, 8.54, 9.468], [2.77, 4.7, 9.113], [0.407, 1.276, 6.109], [2.7, 0.633, 1.477], [3.08, 9.586, 9.516], [3.979, 8.052, 2.155], [0.893, 1.507, 0.303], [6.584, 9.041, 2.035], [5.963, 2.088, 0.973], [7.387, 3.239, 6.732], [2.709, 2.677, 5.909], [6.329, 0.831, 8.592], [6.965, 8.884, 9.03], [4.4, 6.03, 8.044], [10.204, 1.781, 3.029], [1.981, 9.699, 7.445], [3.064, 5.793, 0.841], [9.419, 1.279, 8.595], [7.22, 0.999, 3.176], [8.326, 9.22, 4.28], [5.646, 1.315, 5.509], [9.787, 9.139, 6.902], [5.48, 6.949, 10.314], [9.51, 5.498, 7.633], [4.819, 5.378, 2.913], [4.601, 3.421, 4.18], [2.112, 6.046, 3.49], [7.258, 6.851, 3.409], [3.875, 2.294, 10.023], [4.277, 8.996, 7.494], [5.464, 9.998, 0.203], [2.557, 1.678, 3.465], [6.709, 6.065, 7.897], [0.273, 7.332, 4.985], [1.036, 3.76, 4.622], [7.5, 3.83, 2.394], [7.922, 7.308, 6.003], [3.236, 7.856, 4.985], [4.107, 3.297, 1.863], [0.391, 5.968, 0.141], [0.392, 3.753, 9.529], [8.251, 3.831, 9.677], [8.415, 6.615, 9.947], [2.712, 1.629, 8.275], [1.767, 7.061, 7.281], [2.431, 5.082, 5.984], [3.302, 0.342, 5.496], [4.618, 0.644, 2.996]]}}, "run_times": ["melt and quench on the learned potential PET-MAD-S 1.6 (with VASP's single points, to correct its pressure), 6 runs (97 to 102 atoms): 7,412 to 10,510 s each on 4 vCPUs (AMD EPYC).", "r²SCAN+rVV10 relaxation in VASP, 6 runs (97 to 102 atoms): 358 to 660 s each on 16 vCPUs (AMD EPYC, Intel Xeon).", "r²SCAN response to a field in VASP, 4 runs (97 to 102 atoms): 810 to 1,835 s each on 16 vCPUs (AMD EPYC, Intel Xeon).", "r²SCAN+rVV10 force constants in VASP, 4 runs (97 to 102 atoms): 798 to 1,101 s each on 16 vCPUs (AMD EPYC).", "r²SCAN+rVV10 elastic constants in VASP, 6 runs (97 to 102 atoms): 1,067 to 1,638 s each on 16 vCPUs (AMD EPYC, Intel Xeon).", "HSE06 levels in VASP, 4 runs (97 to 102 atoms): 117 to 170 s each on 16 vCPUs (AMD EPYC).", "r²SCAN optical spectrum in VASP, 4 runs (97 to 102 atoms): 650 to 994 s each on 16 vCPUs (AMD EPYC, Intel Xeon)."]}